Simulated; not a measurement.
{"formula": "Al4SnO7", "space_group": "Pmn2_1", "property": "surface energy and band edges", "of": {"face": "(1 0 0)", "terminations": ["SnO, with AlO at 1.54 Å beneath it as cut", "AlO, with O at 0.32 Å beneath it as cut"]}, "method": {"name": "r²SCAN on a slab, with HSE06 for the band edges that are marked so", "program": "dft", "known_error": "In our tests on ten faces, ionisation energies were on average 0.4 eV off in HSE06 and 0.8 in r²SCAN, and up to 1.1 and 1.7 too low (MgO), and seven faces' affinities 0.3 and 0.4 eV off on average, and up to 0.9 and 1.2; the surface energy is untested."}, "notes": ["The cut parts groups that share a corner in the crystal, and leaves the bridging O on only one of them. Such a face may bond again in a way that wasn't found, and lie much lower.", "The band edges are the crystal's own, and leave out the face's states in the gap, which either side may hold.", "The cut breaks 3.9 Al–O (1.76 Å) and 3.9 Sn–O (2.20 Å) bonds per nm², for the two new faces together.", "The slab's two sides differ, so its energy and stress are their means, and any pair of numbers is in the order of the terminations.", "The slab is bare and stoichiometric. A learned potential (PET-OMat) chose its cut and starting positions, from which r²SCAN relaxed it, with its middle held. A reconstruction may have been missed.", "The values leave out spin–orbit coupling.", "The remaining notes are on the crystal's structure and ground state.", "The gap in r²SCAN is typically 20 to 30% too narrow, by our tests."], "values": {"mean_surface_energy_J_per_m2": 1.06, "ionisation_energy_eV": [6.14, 6.51], "electron_affinity_eV": [2.17, 2.55], "ionisation_energy_hse06_eV": [6.53, 6.99], "electron_affinity_hse06_eV": [1.86, 2.32], "empty_surface_states_below_conduction_bottom_eV": 0.57, "mean_tensile_surface_stress_averaged_over_directions_N_per_m": -0.4, "outer_atoms_move_out_from_slab_middle_A": [{"Sn": -0.16, "O": -0.03}, {"O": -0.11, "Al": -0.27}]}, "structure": {"cell": {"a": 12.64, "b": 5.177, "c": 4.966}, "sites": [["Al", "4b", 0.1207, 0.1699, 0], ["Al", "4b", 0.2443, 0.6732, 0.0139], ["Sn", "2a", 0, 0.6663, 0.3401], ["O", "2a", 0, 0.3104, 0.1005], ["O", "4b", 0.1237, 0.8375, 0.0835], ["O", "4b", 0.1479, 0.1957, 0.6646], ["O", "4b", 0.2199, 0.3643, 0.1676]], "relaxed_in": "r²SCAN", "starting_structure": "a calculated one from the Alexandria database", "slab": {"atoms": 48, "thickness_A": 25.3, "surface_cell": {"a": 4.97, "b": 5.18, "gamma": 90.0}}}, "ground_state": {"method": "r²SCAN", "program": "dft", "energy_above_hull_meV_per_atom": 110, "magnetic_order": "none"}, "notes_on_the_results": {"notes": ["Another cut of this face gives 1.06 J/m²."]}, "run_times": {"this_property": ["The learned potential PET-OMat, first guess at the structure, which DFT may not use (24 atoms): 13 s on 4 vCPUs (AMD EPYC).", "The learned potential PET-OMat, screening and relaxations of candidate slabs, 5 runs: from 2.5 min (at most 128 atoms, 1 face) to 9.8 min (at most 128 atoms, 13 faces) on 16 vCPUs (AMD EPYC), summing to 25 min.", "r²SCAN single point, 17 runs: from 8 s (72 atoms, 3 k-points, cell with vacuum) to 4.3 min (120 atoms, 44 k-points, cell with vacuum) on 16 vCPUs (AMD EPYC), summing to 13 min.", "r²SCAN single point, 7 runs: from 13 s (24 atoms, 9 k-points, cell with vacuum) to 39 s (48 atoms, 24 k-points) on 4 vCPUs (AMD EPYC), summing to 2.8 min.", "r²SCAN relaxation in a fixed cell, 10 runs (cell with vacuum): from 14 s (24 atoms, 16 k-points, 5 steps) to 82 s (120 atoms, 8 k-points, 7 steps) on 16 vCPUs (AMD EPYC), summing to 7.3 min.", "r²SCAN single point with band energies, 5 runs (cell with vacuum): from 55 s (48 atoms, 20 k-points, bands at 38 k-points) to 2.1 min (120 atoms, 10 k-points, bands at 18 k-points) on 16 vCPUs (AMD EPYC), summing to 8.1 min.", "r²SCAN single point with band energies, 2 runs (24 atoms, bands at 1 k-point): 11 s (18 k-points) and 13 s (30 k-points) on 4 vCPUs (AMD EPYC).", "HSE06 single point with band energies (24 atoms, 18 k-points, bands at 1 k-point): 20 s on 16 vCPUs (AMD EPYC).", "HSE06 single point, 5 runs (cell with vacuum): from 19 s (24 atoms, 9 k-points) to 83 s (72 atoms, 3 k-points) on 16 vCPUs (AMD EPYC), summing to 4.3 min.", "Together these used 16 vCPU-hours.", "These runs were for 6 cuts of its faces together."]}}